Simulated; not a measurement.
{"formula": "Ba2TeS", "space_group": "R-3m", "property": "phonon spectrum", "method": {"name": "harmonic phonons by finite displacements in r²SCAN+rVV10", "program": "The DFT code for the forces and phonopy 4.13 for the interpolation, with our own scripts for the force constants and sums", "known_error": "In our tests of r²SCAN on insulators without moments, the highest optical frequency at Γ, without any longitudinal shift, was typically 1.3% from the measured one (91 crystals) and the entropy at 298 K 1.2% (62), with nine in ten within about 6 and 4%, but one soft polar mode was 30% too low."}, "notes": ["The force constants are from frozen waves at 8 distinct wavevectors, on a superlattice that is at least 18 Å across.", "The LO–TO splitting is from Born charges and ε∞ found by perturbation theory with r²SCAN.", "The optical frequencies at Γ are without the shift of the longitudinal modes.", "The sums over the modes are given whether or not the crystal survives to each temperature, and leave out anharmonicity and thermal expansion.", "An instability between the calculated wavevectors could be missed, as could a weak one to a uniform strain.", "The Debye temperature is that of a Debye spectrum with the same mean frequency, and can lie far from the usual one, which rests on the sound waves.", "The dispersion's lines are in the reciprocal axes of the conventional cell, and run from Γ up to the wave that doubles the primitive cell. A point with * is interpolated, which is least sure for the lowest branches, and can make a real mode imaginary. At ζ = 0 the longitudinal modes have their shift for that direction.", "Wavevectors q are in the reciprocal axes of the conventional cell.", "The values leave out spin–orbit coupling.", "The remaining notes are on the crystal's structure and ground state.", "The gap in r²SCAN+rVV10 is typically 20 to 30% too narrow, by our tests.", "With spin–orbit coupling a gap in r²SCAN+rVV10 is usually too narrow, so it needn't be nearer the real one than the gap without."], "structure": {"cell": {"a": 4.724, "c": 23.318}, "sites": [["Ba", "6c", 0, 0, 0.2423], ["Te", "3a", 0, 0, 0], ["S", "3b", 0, 0, 0.5]], "relaxed_in": "r²SCAN+rVV10", "starting_structure": "a calculated one from the Alexandria database"}, "values": {"has_imaginary_modes": false, "highest_frequency_cm-1": 223, "optical_frequencies_at_gamma_cm-1": [74, 74, 94, 94, 109, 125, 149, 149, 175], "highest_longitudinal_frequency_at_gamma_cm-1": 223, "frequencies_at_zone_boundary_cm-1": {"q = (0, 0, 3/2)": [46, 46, 54, 54, 64, 82, 97, 97, 148, 151, 151, 223], "q = (0, 1/2, 1)": [49, 51, 73, 75, 78, 100, 108, 113, 125, 152, 154, 188], "q = (1/2, 0, 1/2)": [53, 63, 73, 81, 84, 99, 102, 108, 122, 152, 155, 193]}, "dispersion_cm-1": {"(ζ, 0, 0)": {"ζ = 0": [0, 0, 0, 74, 74, 94, 105, 109, 125, 149, 175, 210], "ζ = 3/8*": [50, 62, 72, 74, 83, 96, 99, 110, 122, 152, 159, 196], "ζ = 3/4": [37, 37, 57, 73, 90, 97, 103, 109, 116, 151, 175, 185], "ζ = 9/8*": [32, 44, 58, 59, 68, 97, 97, 100, 129, 149, 171, 209], "ζ = 3/2": [49, 51, 73, 75, 78, 100, 108, 113, 125, 152, 154, 188]}, "(ζ, ζ, 0)": {"ζ = 0": [0, 0, 0, 74, 74, 94, 105, 109, 125, 149, 175, 210], "ζ = 1/6*": [41, 58, 66, 73, 84, 95, 99, 109, 118, 153, 166, 198], "ζ = 1/4": [55, 67, 68, 74, 89, 103, 104, 109, 115, 155, 163, 186], "ζ = 1/3*": [61, 67, 69, 81, 93, 103, 105, 109, 114, 153, 174, 175], "ζ = 1/2": [49, 51, 73, 75, 78, 100, 108, 113, 125, 152, 154, 188]}, "(0, 0, ζ)": {"ζ = 0": [0, 0, 0, 74, 74, 94, 94, 125, 133, 149, 149, 223], "ζ = 3/8*": [14, 14, 19, 72, 72, 95, 95, 117, 138, 149, 149, 223], "ζ = 3/4*": [27, 27, 37, 67, 67, 96, 96, 105, 143, 150, 150, 223], "ζ = 9/8*": [38, 38, 54, 60, 60, 91, 97, 97, 147, 150, 150, 223], "ζ = 3/2": [46, 46, 54, 54, 64, 82, 97, 97, 148, 151, 151, 223]}}, "density_of_states": {"bin_width_cm-1": 20, "percent_of_modes": [0, 3, 13, 19, 14, 24, 3, 11, 6, 7, 1, 0]}, "mean_frequency_cm-1": 105, "mean_frequency_by_element_cm-1": {"Ba": 85, "Te": 88, "S": 163}, "debye_temperature_of_the_mean_frequency_K": 202, "widest_gap_cm-1": 0, "zero_point_energy_meV_per_atom": 19.6, "vibrational_free_energy_meV_per_atom": {"50 K": 18, "100 K": 11, "200 K": -18, "298 K": -59, "600 K": -228, "1000 K": -512}, "vibrational_entropy_J_per_K_mol_atoms": {"50 K": 7.7, "100 K": 19.5, "200 K": 34.9, "298 K": 44.5, "600 K": 61.7, "1000 K": 74.4}, "isochoric_heat_capacity_J_per_K_mol_atoms": {"50 K": 13.0, "100 K": 20.4, "200 K": 23.6, "298 K": 24.3, "600 K": 24.8, "1000 K": 24.9}, "isochoric_specific_heat_at_298_K_J_per_g_K": 0.224, "mean_on_site_force_constant_N_per_m": {"Ba": 65, "Te": 64, "S": 52}, "rms_displacement_along_one_axis_at_298_K_Å": {"Ba": 0.107, "Te": 0.108, "S": 0.112}, "rms_displacement_along_one_axis_at_0_K_Å": {"Ba": 0.041, "Te": 0.042, "S": 0.059}, "rms_displacement_by_axis_at_298_K_Å": {"Ba": {"c": 0.107, "perpendicular to c": 0.107}, "Te": {"c": 0.106, "perpendicular to c": 0.11}, "S": {"c": 0.112, "perpendicular to c": 0.112}}}, "ground_state": {"method": "r²SCAN+rVV10", "program": "dft", "energy_above_hull_meV_per_atom": 31, "magnetic_order": "none"}, "notes_on_the_results": {"notes": ["The zone's boundary is listed only where a wave doubles the cell. The softest mode there has 59% of its kinetic energy on Ba and 41% on Te, and moves the atoms mostly perpendicular to c. Te moves furthest.", "The spectrum has no gap wider than 6 cm⁻¹."]}, "run_times": {"this_property": ["r²SCAN+rVV10 single point, 7 runs (4 atoms, 256 k-points): 7 to 26 s each on 4 vCPUs (Intel Xeon), summing to 1.9 min.", "r²SCAN+rVV10 single point, 27 runs: from 9 s (8 atoms, 128 k-points) to 1.9 min (16 atoms, 64 k-points) on 16 vCPUs (Intel Xeon), summing to 14 min.", "r²SCAN DFPT permittivity and Born charges with their ground state (4 atoms, 108 k-points, further k-points of its own for the field's response): 45 s on 4 vCPUs (Intel Xeon).", "phonopy, phonon spectrum and thermal properties from given force constants (4 atoms): 2 s on 4 vCPUs (AMD EPYC).", "phonopy, phonon density of states from given force constants (4 atoms): 2 s on 4 vCPUs (AMD EPYC).", "phonopy, phonon dispersion from given force constants (4 atoms): 2 s on 4 vCPUs (AMD EPYC).", "Together these used 3.8 vCPU-hours."]}}